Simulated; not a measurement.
{"formula": "SrIr6In12", "space_group": "R-3m", "property": "plasma frequency and Fermi velocity", "method": {"name": "r²SCAN", "program": "The DFT code and BoltzTraP2 26.3.1", "known_error": "In our tests on 28 metals, its plasma frequencies missed the measured ones by 13% in the median and were mostly too high, most of all in the magnets Fe and FeSn, at 1.7 and 2.6 times the measured."}, "notes": ["BoltzTraP2 interpolated the bands from 1156 irreducible k-points. The sums over the Fermi surface are at 300 K, without spin–orbit coupling. The plasma frequency is Drude's, unscreened. All electrons are taken to have one mean free path λ, which isn't calculated. Correlations that make electrons heavier are left out."], "values": {"plasma_frequency_eV": 3.35, "rms_fermi_velocity_1e5_m_per_s": 5.32, "resistivity_times_mean_free_path_1e-16_ohm_m2": 25.1, "lowest_plasma_frequency_eV": 3.18, "highest_plasma_frequency_eV": 3.43, "resistivity_times_mean_free_path_along_best_axis_1e-16_ohm_m2": 24.5, "resistivity_times_mean_free_path_along_worst_axis_1e-16_ohm_m2": 26.5}, "structure": {"cell": {"a": 12.473, "c": 9.193}, "sites": [["Sr", "3a", 0, 0, 0], ["Ir", "18h", 0.139, 0.861, 0.594], ["In", "18g", 0.3787, 0, 0.5], ["In", "18h", 0.0887, 0.9113, 0.3266]], "relaxed_in": "r²SCAN", "starting_structure": "a calculated one from the Alexandria database"}, "ground_state": {"method": "r²SCAN", "program": "dft", "energy_above_hull_meV_per_atom": 70, "magnetic_order": "none"}, "notes_on_the_results": {"notes": ["The plasma frequency is 3.43 eV in the ab plane and 3.18 along c, with a root mean square of 3.35. On their own k-mesh, these sums have 0.33 states per eV and atom at the Fermi level.", "The resistivity times λ is 24.5 × 10⁻¹⁶ Ω m² in the ab plane and 26.5 along c, with a harmonic mean of 25.1."]}, "run_times": {"this_property": ["r²SCAN single point with band energies, 10 runs (19 atoms, 5×5×5 k-mesh): from 16 s (bands at 32 k-points) to 1.7 min (bands at 578 k-points) on 16 vCPUs (Intel Xeon), summing to 11 min.", "BoltzTraP2, band interpolation and Boltzmann transport, 5 runs (19 atoms): from 2 s (6 bands, 32 irreducible k-points) to 10 s (8 bands, 1,156 irreducible k-points) on 4 vCPUs (Intel Xeon), summing to 24 s.", "Together these used 3.0 vCPU-hours."]}}